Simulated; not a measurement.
{"material": "Fm-3m ScSe(100) on Fm-3m Ca(100)", "family": "joints between two conductors", "design": {"substrate": "Ca", "film": "ScSe", "fit": 1}, "method": "One abrupt interface between two stoichiometric slabs in vacuum, at 0 K, with the film strained to the substrate. Indices are on the axes of each space group's standard setting. Each crystal was relaxed beforehand in r²SCAN+rVV10 in VASP. The learned potential PET-MAD ranked its faces and endings, and with D3 chose the arrangement, and but for magnetic metals and some other magnets set the film's thinning and inner displacements and each slab's far face, which DFT holds as they are. r²SCAN+rVV10 in our DFT code (PAW, 480 eV, dipole correction) relaxed up to 6 Å on each side of the interface, and the same atoms of each slab alone, for up to three pairs of endings. The values are those of the pair with the highest work of separation less the cost of its two cuts, which is the potential's less what the bare slabs gain in DFT.", "check_against_measurements": {"summary": "The works were compared with published values for 30 pairs. The 6 pairs of solid elements, whose values rest on estimated surface energies, were 0.27 J/m² off (root mean square), but the 24 of a metal on a carbide, nitride or boride, mostly measured as liquid drops and then raised by 28% (the median by which the solid metals' calculated surface energies exceed their liquids' measured surface tensions), were 1.3 J/m² too high on average, and their differences hardly beat predicting none (1.15 against 1.26 J/m²). The work functions of 41 faces, nearly all of elements, were 0.31 eV off, and 0.11 eV too low on average. Works between other compounds, and the distance, are unchecked. About a fifth of the library was added after this comparison: most of its magnets, ordered alloys and semimetals, every crystal of over 24 atoms, and those with Pr, Nd or a noble gas.", "properties": {"work of separation": {"bar": "missed, with an error in a change of 1.18 J/m², against a bar of 0.45 and 1.44 for predicting no change", "least_change_taken_as_resolved": "1.45 J/m²"}, "contact potential": {"bar": "missed, with an error in a change of 0.41 eV, against a bar of 0.30 and 0.82 for predicting no change", "least_change_taken_as_resolved": "0.45 eV"}}}, "warnings": ["Nothing tests how far the two crystals would react in time, or whether this interface could be grown. Other faces, endings or oxygen contents can give very different values."], "substrate": {"formula": "Ca", "space_group": "Fm-3m", "lattice_lengths_A": [5.555, 5.555, 5.555], "face": "(100)", "cells_in_the_ending": 1, "outer_planes_before_relaxing": "Ca, Ca at 2.8 Å", "bare_work_function_eV": 2.85}, "film": {"formula": "ScSe", "space_group": "Fm-3m", "lattice_lengths_A": [5.454, 5.454, 5.454], "face": "(100)", "cells_in_the_ending": 1, "outer_planes_before_relaxing": "ScSe, ScSe at 2.7 Å", "on_the_relaxed_bare_face": "each element's outermost atom lies at a depth of 0.0 Å for Se and 0.4 Å for Sc", "note": "The lattice lengths are the unstrained crystal's, and the bare levels the strained film's.", "bare_work_function_eV": 2.95}, "fit": "1 cell of ScSe(100) on 1 of Ca(100), with [01-1] along [011], in 15.4 Å² and 15 atoms; the film is strained by +1.9% and +1.9% in the plane and −0.3% along its normal", "values": {"work_of_separation_J_per_m2": 1.17, "shortest_distance_across_A": 2.85, "contact_potential_eV": 0.1}, "standard_errors": {}, "definitions": {"work_of_separation_J_per_m2": "The energy to part the interface into two relaxed slabs, with the film still strained.", "shortest_distance_across_A": "The shortest distance between an atom of the substrate and one of the film.", "contact_potential_eV": "The film's work function less the substrate's, on the bare faces that join."}, "search": ["the learned potential PET-MAD, with D3's dispersion, relaxed 32 placings, and has a work of separation of 1.16 J/m² for this one", "ScSe ends, before relaxing and in one cell of its face, in ScSe, ScSe at 2.7 Å"], "other_endings": [], "bonding": "shortest distance across 2.85 Å (Se–Ca, the film's atom first); contacts within 1.17 times their covalent radii and 0.7 Å of both atoms' shortest: Se–Ca 6.5 per nm² at 2.85 Å", "structure": {"cell_A": [[3.928, 0.0, 0.0], [0.0, 3.928, 0.0], [0.0, 0.0, 38.4]], "symbols": "Ca Ca Ca Ca Ca Sc Se Sc Se Sc Se Sc Se Sc Se", "substrate_atoms": 5, "positions_from_the_learned_potential_A": [[3.93, 3.92, 6.87], [1.96, 1.96, 9.55], [0.0, 0.0, 12.31], [1.97, 1.97, 15.07], [0.01, 0.0, 17.79], [1.98, 1.98, 31.21], [0.02, 0.02, 31.53], [0.02, 0.02, 28.76], [1.98, 1.98, 28.65], [1.98, 1.99, 26.01], [0.01, 0.02, 26.01], [0.01, 0.02, 23.31], [1.97, 1.98, 23.29], [1.96, 1.97, 20.61], [3.93, 0.01, 20.63]], "relaxed_positions_A": [[3.93, 3.92, 6.87], [1.96, 1.96, 9.55], [0.0, 0.0, 12.31], [1.97, 1.97, 15.05], [0.0, 0.0, 17.78], [1.97, 1.97, 31.24], [0.01, 0.01, 31.56], [0.01, 0.01, 28.79], [1.97, 1.97, 28.68], [1.97, 1.98, 26.04], [0.0, 0.01, 26.04], [0.0, 0.01, 23.31], [1.97, 1.98, 23.35], [1.97, 1.97, 20.71], [3.93, 0.01, 20.63]], "largest_force_eV_per_A": 0.022}, "run_times": ["structure search with the learned potential PET-MAD and D3 (15 atoms): 66 s on 16 vCPUs (AMD EPYC).", "r²SCAN+rVV10 relaxation of a slab in our DFT code, 2 runs (10 to 15 atoms): 30 to 55 s each on 16 vCPUs (AMD EPYC).", "r²SCAN+rVV10 single point of a slab in our DFT code, 2 runs (10 to 15 atoms): 8 to 39 s each on 16 vCPUs (AMD EPYC).", "r²SCAN+rVV10 relaxation of a slab in our DFT code (5 atoms): 20 s on 16 vCPUs (AMD EPYC).", "r²SCAN+rVV10 single point of a slab in our DFT code (5 atoms): 17 s on 16 vCPUs (AMD EPYC)."]}